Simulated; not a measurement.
{"formula": "Ca6Pd2Sn", "space_group": "Immm", "property": "orbital make-up of the electronic states", "method": {"name": "r²SCAN, with Löwdin's projections of the states", "program": "our DFT code", "known_error": "In our tests on 61 crystals, our DFT code and VASP agreed within 0.05 eV on a centre and 1 point on a share nine times in ten, but another choice of orbitals often changes a share by 10 to 60% of itself, and typically moves a centre by 0.1 eV, or by 0.3 for an early metal's d and 0.7 for a metal's p."}, "notes": ["Our DFT code projects the states on free atoms' orbitals, made orthogonal by Löwdin's method, and our own script averages over energy, so counts and shares are approximate.", "A shell's centre is the mean energy of the middle 80% of its filled states, over all its element's atoms, and its marks are the means around their 10% and 90% points. Its count includes its share of the bonds, so a formally empty shell has one too.", "Energies are from the Fermi level, and states are counted down to −12 eV, or −17 for Sn 5s and Sn 5p. A shell may have gaps between its marks, so its centre is a mean and needn't be a level. Weight in a distant band can pull a mark far out, and the centre too.", "Densities of states are of both spins, and are converged to about 5%, except beside narrow peaks and in dips. Those at the Fermi level are averaged over about 0.1 eV, so beside a steep edge they take in its tail.", "The rest of the states lies in shells that aren't named, such as most elements' outer s, or in no orbital, as between the atoms. Most metals' empty p shells aren't projected on, so their neighbours' counts and shares take in part of that weight.", "The empty d shell of Ca is projected on for the shares, and not for the counts.", "The d shell of Ca is wide enough to take in part of the neighbours' states, so its weight at the Fermi level can be too high.", "These states are calculated without spin–orbit coupling, which would split Sn 5p."], "structure": {"cell": {"a": 9.688, "b": 9.923, "c": 10.842}, "sites": [["Ca", "8l", 0, 0.3012, 0.2401], ["Ca", "8m", 0.1912, 0, 0.167], ["Ca", "8n", 0.2877, 0.3203, 0], ["Pd", "4g", 0, 0.1575, 0], ["Pd", "4i", 0, 0, 0.3726], ["Sn", "2b", 0, 0.5, 0.5], ["Sn", "2d", 0.5, 0, 0.5]], "relaxed_in": "r²SCAN", "starting_structure": "a calculated one from the Alexandria database"}, "values": {"filled_shells": {"Pd 4d": {"electrons_per_atom": 9.7, "centre_eV": -3.01, "lower_mark_eV": -3.5, "upper_mark_eV": -2.3}, "Sn 5s": {"electrons_per_atom": 1.8, "centre_eV": -7.1, "lower_mark_eV": -7.5, "upper_mark_eV": -3.9}, "Sn 5p": {"electrons_per_atom": 4.3, "centre_eV": -1.69, "lower_mark_eV": -3.1, "upper_mark_eV": -0.5}}, "states_at_the_fermi_level_per_eV_per_atom": 0.42, "mean_states_per_eV_per_atom_in_ranges_from_the_fermi_level": {"−1.5 to 0 eV": 0.48, "−0.3 to 0 eV": 0.44, "0 to 0.3 eV": 0.51, "0 to 1.5 eV": 0.7}, "shares_at_the_fermi_level_percent": {"Ca 3d": 56, "Sn 5p": 7, "Pd 4d": 4, "the rest": 32}, "states_at_the_fermi_level_per_eV_per_atom_of_its_element": {"Ca 3d": 0.35, "Pd 4d": 0.08, "Sn 5s": 0.014, "Sn 5p": 0.25}}, "ground_state": {"method": "r²SCAN", "program": "our DFT code", "energy_above_hull_meV_per_atom": 44, "magnetic_order": "none"}, "notes_on_the_results": {"notes": ["Within 1.5 eV of the Fermi level the density of states, per eV and atom and averaged over about 0.1 eV, is highest (1.00) at the upper end of that range. Within 1.5 eV of the Fermi level it is lowest (0.25) at −1.00 eV."]}, "run_times": {"this_property": ["Our DFT code, r²SCAN single point with density of states, 2 runs (18 atoms, 5×5×5 k-mesh, 10×10×10 k-mesh for the density of states): 93 s to 1.8 min each on 16 vCPUs.", "Of these, the runs added for the analysis of the shells (methods run: r²SCAN) used 25 vCPU-minutes.", "Of these, the runs added for the analysis of the Fermi level (methods run: r²SCAN) used 28 vCPU-minutes.", "A calculation may also rest on runs that weren't added for it."]}}